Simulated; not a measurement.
{"formula": "BaLa2ZnO5", "space_group": "I4/mcm", "property": "Seebeck coefficient against doping and temperature", "of": {"carriers": "electrons"}, "method": {"name": "Boltzmann equation at a constant relaxation time, on r²SCAN's bands with spin–orbit coupling", "program": "The DFT code and BoltzTraP2 26.3.1"}, "notes": ["BoltzTraP2 interpolated the bands from 72 k-points that symmetry leaves distinct, and misses further points near the edges by about 2 meV.", "Each mass is that of one parabolic band with as many electrons and the same conductivity or Seebeck coefficient.", "The values without an axis are for grains of all orientations side by side.", "While one sign of carrier conducts, the coefficient depends on how the relaxation time changes with energy, and not on its length. The second set of values has scattering in proportion to the density of states, which in doped crystals missed measurements by more, nearly always falling short, and sometimes had the wrong sign.", "The highest power factor is sought among the dopings of 10¹⁷ to 10²¹ per cm³ that give the coefficient the carriers' own sign, and leave the Fermi level within 0.5 eV of the gap.", "Doping only moves the Fermi level in the static crystal's bands, which is crude at 10²¹ per cm³. Phonon drag and polarons are left out, and whether the crystal can be so doped or so heated isn't calculated.", "The remaining notes are on the crystal's structure and ground state.", "The gap in r²SCAN is typically 20 to 30% too narrow, by our tests."], "caution": "Some of these results are doubtful; see the notes after them.", "structure": {"cell": {"a": 6.905, "c": 11.588}, "sites": [["Ba", "4a", 0, 0, 0.25], ["La", "8h", 0.1747, 0.6747, 0], ["Zn", "4b", 0, 0.5, 0.25], ["O", "4c", 0, 0, 0], ["O", "16l", 0.1452, 0.6452, 0.3661]], "relaxed_in": "r²SCAN", "starting_structure": "a measured one from the Crystallography Open Database"}, "values": {"net_doping_per_cm3": [1e+18, 1e+19, 1e+20, 1e+21], "seebeck_coefficient_microvolt_per_K": {"300 K": [-500, -304, -128, -30], "600 K": [-589, -392, -202, -58], "900 K": [-640, -442, -248, -82]}, "seebeck_coefficient_with_scattering_by_density_of_states_microvolt_per_K": {"300 K": [-451, -258, -92, -2], "600 K": [-538, -341, -154, -11], "900 K": [-586, -388, -194, -27]}, "seebeck_coefficient_by_axis_microvolt_per_K": {"a": {"300 K": [-500, -304, -127, -33], "600 K": [-589, -392, -202, -61], "900 K": [-641, -443, -250, -84]}, "c": {"300 K": [-506, -310, -132, -10], "600 K": [-589, -392, -199, -28], "900 K": [-632, -434, -238, -65]}}, "conductivity_over_relaxation_time_1e18_per_ohm_m_s": {"300 K": [0.03, 0.3, 2.9, 23], "600 K": [0.028, 0.28, 2.7, 21], "900 K": [0.026, 0.26, 2.5, 19]}, "conductivity_over_relaxation_time_by_axis_1e18_per_ohm_m_s": {"a": {"300 K": [0.039, 0.39, 3.8, 30], "600 K": [0.037, 0.37, 3.6, 28], "900 K": [0.034, 0.34, 3.3, 26]}, "c": {"300 K": [0.011, 0.11, 1.1, 8.1], "600 K": [0.011, 0.11, 1.1, 7.0], "900 K": [0.0098, 0.097, 0.95, 6.2]}}, "fermi_level_above_the_conduction_band_bottom_eV": {"300 K": [-0.09, -0.02, 0.06, 0.31], "600 K": [-0.23, -0.11, 0.03, 0.29], "900 K": [-0.39, -0.21, -0.02, 0.27]}, "conductivity_mass_in_electron_masses": {"300 K": [0.94, 0.94, 0.97, 1.2], "600 K": [1.0, 1.0, 1.0, 1.3], "900 K": [1.1, 1.1, 1.1, 1.5]}, "seebeck_mass_in_electron_masses": {"300 K": [1.1, 1.1, 1.1, 1.0], "600 K": [1.1, 1.1, 1.0, 0.98], "900 K": [1.0, 1.0, 1.0, 0.95]}, "highest_power_factor_over_relaxation_time_1e10_W_per_m_K2_s": {"300 K": 4.8, "600 K": 12, "900 K": 19}, "doping_at_that_power_factor_per_cm3": {"300 K": 9e+19, "600 K": 2e+20, "900 K": 3e+20}, "seebeck_coefficient_at_that_power_factor_microvolt_per_K": {"300 K": -138, "600 K": -145, "900 K": -161}, "gap_of_these_bands_eV": 3.56}, "ground_state": {"method": "r²SCAN", "program": "dft", "energy_above_hull_meV_per_atom": 0, "magnetic_order": "none"}, "notes_on_the_results": {"notes": ["The bands have a gap of 3.56 eV, against a gap of 3.59 eV without spin–orbit coupling. r²SCAN puts empty f bands too low and filled ones too high, so these results would be unreliable if the narrow f bands of La lay near a band edge, which this calculation doesn't tell.", "Within 0.3 eV of their bottom, the conduction bands have minima at the zone-boundary point k = (0, 0, 1) (one valley). Here k is in the reciprocal axes of the conventional cell. Valleys with a barrier of under 15 meV between them count as one."], "on_the_method": {"known_error": "In our only tests with gaps over 1 eV in r²SCAN, on three oxides and TiCoSb, whose gaps reach 2.2 eV, it fell short of all 14 measured coefficients, typically by a third."}}, "run_times": {"this_property": ["r²SCAN+SOC single point with band energies, 3 runs (18 atoms, 32 k-points): from 18 s (bands at 15 k-points) to 59 s (bands at 72 k-points) on 16 vCPUs (AMD EPYC), summing to 98 s.", "BoltzTraP2, band interpolation and Boltzmann transport (18 atoms, 17 bands, 72 irreducible k-points): 5 s on 4 vCPUs (AMD EPYC).", "BoltzTraP2, band interpolation and search for valleys (18 atoms, 17 bands, 72 irreducible k-points): 2 s on 4 vCPUs (AMD EPYC).", "Together these used 27 vCPU-minutes."]}}